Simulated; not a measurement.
{"formula": "In2S3", "space_group": "C2/m", "property": "orbital make-up of the electronic states", "method": {"name": "r²SCAN, with Löwdin's projections of the states", "program": "our DFT code", "known_error": "In our tests on 61 crystals, our DFT code and VASP agreed within 0.05 eV on a centre and 1 point on a share nine times in ten, but another choice of orbitals often changes a share by 10 to 60% of itself, and typically moves a centre by 0.1 eV, or by 0.3 for an early metal's d and 0.7 for a metal's p."}, "notes": ["Our DFT code projects the states on free atoms' orbitals, made orthogonal by Löwdin's method, and our own script averages over energy, so counts and shares are approximate.", "A shell's centre is the mean energy of the middle 80% of its filled states, over all its element's atoms, and its marks are the means around their 10% and 90% points. Its count includes its share of the bonds, so a formally empty shell has one too.", "Energies are from the valence-band top, and states are counted down to −17 eV. A shell may have gaps between its marks, so its centre is a mean and needn't be a level. Weight in a distant band can pull a mark far out, and the centre too.", "The shares of the highest filled and the lowest empty state are means over any states that are degenerate with them. Those within 0.3 eV can differ, since a flatter band nearby can outweigh that state.", "The rest of the states lies in shells that aren't named, such as most elements' outer s, or in no orbital, as between the atoms.", "These states are calculated without spin–orbit coupling, which would split In 5p."], "structure": {"cell": {"a": 16.496, "b": 3.947, "c": 7.531, "beta": 102.71}, "sites": [["In", "4i", 0.0883, 0, 0.3036], ["In", "4i", 0.3369, 0, 0.1858], ["S", "4i", 0.1713, 0, 0.0598], ["S", "4i", 0.1825, 0, 0.6063], ["S", "4i", 0.4989, 0, 0.2462]], "relaxed_in": "r²SCAN", "starting_structure": "a calculated one from the Open Quantum Materials Database"}, "values": {"filled_shells": {"In 5s": {"electrons_per_atom": 0.9, "centre_eV": -6.21, "lower_mark_eV": -12.6, "upper_mark_eV": -3.6}, "In 5p": {"electrons_per_atom": 1.5, "centre_eV": null, "lower_mark_eV": null, "upper_mark_eV": -1.8}, "S 3p": {"electrons_per_atom": 4.7, "centre_eV": -2.25, "lower_mark_eV": -5.2, "upper_mark_eV": -0.6}}, "shares_within_0.3_eV_of_the_valence_band_top_percent": {"S 3p": 97, "In 5p": 1, "the rest": 2}, "shares_within_0.3_eV_of_the_conduction_band_bottom_percent": {"In 5s": 54, "S 3p": 18, "In 5p": 5, "the rest": 24}, "shares_of_the_highest_filled_state_percent": {"S 3p": 98, "the rest": 1}, "shares_of_the_lowest_empty_state_percent": {"In 5s": 59, "S 3p": 11, "In 5p": 3, "the rest": 26}}, "ground_state": {"method": "r²SCAN", "program": "our DFT code", "energy_above_hull_meV_per_atom": 30, "magnetic_order": "none"}, "notes_on_the_results": {"notes": ["Part of In 5p lies far down, among the s bands, which pull its lower mark down to −12.7 eV, and can pull its centre too, which comes out at −5.68 eV, so neither is given as a value.", "The remaining notes are on the crystal's structure and ground state.", "The crystal lies 30 meV per atom above another structure of this formula, a measured one (COD 4000813) in space group I4_1/amd.", "At its size, the gap in r²SCAN is typically 20 to 40% too narrow, by our tests, and can be under half the real one."]}, "run_times": {"this_property": ["Our DFT code, r²SCAN single point with density of states (10 atoms, 256 k-points, 1,800-point k-mesh for the density of states): 39 s on 16 vCPUs (AMD EPYC)."]}}